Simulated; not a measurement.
{"formula": "CoS", "space_group": "P6_3/mmc", "property": "Raman spectrum", "method": {"name": "harmonic modes at Γ, from force constants by displacements in r²SCAN", "program": "The DFT code, with our own scripts for the modes and their symmetries", "known_error": "In our tests on 8 metals, half of 23 measured Raman lines were met within 2.1%, but three were 13 to 15% off; none of those crystals had an imaginary mode at Γ."}, "notes": ["The lines' areas aren't calculated.", "The magnetic order has less symmetry than the atoms, and the modes are averaged over its domains, so any splitting that it causes is left out.", "Scattering by magnons is left out.", "The k-points can move a metal's low modes far: in our tests a denser mesh raised one by half in one metal, and made a large imaginary one real in another.", "The remaining notes are on the crystal's structure and ground state.", "A real form can lie above another if it is made at high pressure or temperature. DFT can also misrank two forms, as r²SCAN puts rutile above anatase, and hcp Co above bcc.", "A non-collinear magnetic order, of which none was calculated, may be lower.", "Without a U, r²SCAN can turn an insulating sulfide or selenide with moments into a metal, as r²SCAN did GaV₄S₈ in our tests, though most such metals had no gap in HSE06 either.", "r²SCAN can give a metal moments that are too large, or that the real one lacks, and can choose the wrong order."], "caution": "Some of these results are doubtful; see the notes after them.", "values": {"lines_allowed_by_symmetry": 1, "total_efficiency_1e-9_per_cm_per_sr": null, "optical_modes_by_where_symmetry_allows_them": {"Raman": "E2g", "infrared": "A2u + E1u", "neither Raman nor infrared": "B1g + B2u + E2u"}}, "structure": {"cell": {"a": 3.419, "c": 5.168}, "sites": [["Co", "2a", 0, 0, 0], ["S", "2c", "1/3", "2/3", 0.25]], "relaxed_in": "r²SCAN", "starting_structure": "a calculated one from the Materials Project"}, "ground_state": {"method": "r²SCAN", "program": "dft", "energy_above_hull_meV_per_atom": 139, "magnetic_order": "antiferromagnetic"}, "notes_on_the_results": {"notes": ["In r²SCAN the crystal has no gap, so any laser would be in resonance.", "No strongest line or area counts as a value, since the structure is unstable as calculated.", "Unless it comes from the unevenness of this run's forces, an imaginary frequency means that in r²SCAN the crystal would distort along that vibration. Moving the atoms along the vibration at 643i cm⁻¹ would lower the space group to P-3m1.", "The forces are far from proportional to the displacements, so these frequencies are rough.", "An imaginary mode, B1g at 643i cm⁻¹, isn't Raman-active, and so isn't among the lines.", "Its harmonic spectrum, by frozen waves, has a mode of 354i cm⁻¹ at Γ, so the crystal may distort at 0 K, and all of this is for the undistorted structure. r²SCAN can invent an imaginary mode in a magnetic metal: in our test it gave a stable ferromagnet (hcp Co) a large one, in two programs.", "The remaining notes are on the crystal's structure and ground state.", "The crystal lies 139 meV per atom above another structure of this formula, one from our own calculations in space group F-43m.", "In its magnetic order, a distortion strains the crystal by up to 0.2% and shifts atoms by up to 0.02 Å, which is averaged out in the structure that is given."]}, "run_times": {"this_property": ["r²SCAN finite-difference Γ-point phonons with their ground state (8 atoms, 840 k-points, spin-polarised): 37 min on 16 vCPUs (AMD EPYC)."]}}